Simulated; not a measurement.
{"material": "In(101) on YTaO₄(−111) (M′-fergusonite structure)", "family": "metal films on oxides and halides", "design": {"metal": "In(101)", "substrate": "YTaO4(-111)"}, "interface": "In(101) on YTaO₄(−111) (M′-fergusonite structure)", "metal_structure": "body-centred tetragonal", "model": "A clean film on a clean face, at 0 K. It is strained to a common cell with at least six of its atoms to a layer, and never to a smaller one or a multiple of that, even where the two lattices match, so it usually meets the face at many different sites. The work of adhesion is the work to part them, or twice the metal's surface energy if that is less. The contact angle follows from it by the Young–Dupré equation.", "method": "r²SCAN+rVV10 with PAW at 450 eV, in the DFT code. The learned potential PET-MAD searched for the face's reconstruction and the film's placing, and DFT relaxed the lowest that it found, with the ceramic's lower half held and the film's outer layers rigid. There is no dipole correction. Each material's crystal and surface energy, and an insulator's band edges, were calculated once beforehand, and aren't among this design's timed runs.", "check_against_measurements": {"summary": "The work of adhesion was compared with published wetting, mostly read at second hand (Harding 1970, Ogino 1973, Li 1992, Gladkikh 2015, and others). Nearly all is of liquid drops, whose works were divided by 0.78, the median ratio of the liquids' measured tensions to the calculated surface energies. On 46 pairs, changes were 0.73 J/m² off, against 0.84 for predicting none, but changes of substrate alone were no better than predicting none, and Fe, Co and Ni on silica came out about 1 J/m² too low. So the least change is supported only for a change of metal. A single contact angle, fitted to all pairs, does better, at 0.60. Pairs that reacted in the laboratory were left out, though some are allowed here, such as Ti on MgO. The angle was not scored, and the height and the barrier are unchecked. Three pairs that were found later, on Y₂O₃ and BaTiO₃, were missed by 0.4 to 0.6 J/m², and leave those figures nearly as they are. Only 16 of the listed crystals were compared, so the rest are unchecked, as are films of Sb, Bi and compounds.", "properties": {"work of adhesion": {"bar": "missed, with an error in a change of 0.73 J/m² where at most 0.45 was allowed, and 73% of signs right where 80% were needed", "least_change_taken_as_resolved": "0.8 J/m²"}}, "failed": {"a work of adhesion's change between two substrates": "an error in a change of 0.68 J/m², against a bar of 0.45 and 0.60 for predicting no change"}}, "warnings": ["There is no Hubbard U, and no spin unless the metal is a magnet, so electrons that pass to the oxide's cations are poorly described."], "work_of_adhesion_J_per_m2": 0.45, "work_to_part_J_per_m2": 0.45, "work_to_part_before_sides_relax_J_per_m2": 0.68, "work_to_part_by_PET_MAD_J_per_m2": 0.22, "given_back_as_sides_relax_J_per_m2": {"film": 0.09, "ceramic": 0.15}, "contact_angle_degrees": 97, "metal_surface_energy_J_per_m2": 0.52, "ceramic_surface_energy_mean_of_both_faces_J_per_m2": 1.17, "first_layer_above_highest_ceramic_atom_angstrom": 2.32, "first_layer_to_nearest_ceramic_atom": {"In–O": {"least_angstrom": 2.37, "mean_angstrom": 2.92, "film_atoms": 10, "film_atoms_near_the_least": 4, "near_means_within_angstrom": 0.35}, "In–Ta": {"least_angstrom": 3.14, "mean_angstrom": 3.98, "film_atoms": 10, "film_atoms_near_the_least": 1, "near_means_within_angstrom": 0.35}, "In–Y": {"least_angstrom": 3.55, "mean_angstrom": 3.99, "film_atoms": 10, "film_atoms_near_the_least": 5, "near_means_within_angstrom": 0.35}}, "in_the_top_angstrom_of_a_cell_of_the_bare_face": "4 O", "area_angstrom2": 92.4, "film_principal_strains": [0.0407, -0.0652], "angle_as_laid_between_film_shortest_in_plane_bond_and_face_shortest_repeat_degrees": 61.6, "k_mesh": [4, 2, 1], "electron_barrier_with_HSE06_edges_eV": 1.52, "ceramic_HSE06_gap_on_its_mesh_eV": 5.75, "barrier_range_over_the_middle_atoms_eV": 0.31, "barrier_definition": "The bulk's HSE06 conduction edge, lined up on the electrostatic potential at the slab's middle atoms, less the slab's r²SCAN+rVV10 Fermi level. The range is the span of those atoms' line-ups. That span is between single sites of a thin, relaxed slab, and isn't the mean's error. In 173 test designs the innermost atoms alone moved the mean by at most about 0.25 eV.", "bulk_HSE06_and_r2SCAN_edges_seconds_on_16_CPUs": 59, "crystals": ["YTaO₄ is indexed in P2/c, with a = 5.103 Å, b = 5.430 Å, c = 5.291 Å, β = 96.4°, as DFT relaxed it. It started from the Crystallography Open Database's entry 1535553, which PET-MAD relaxed first."], "structure_relaxed_by_PET_MAD": {"cell_angstrom": [[6.927, 0.0, 0.0], [-0.283, 13.339, 0.0], [0.0, 0.0, 30.575]], "elements": ["O", "O", "O", "O", "O", "O", "O", "O", "Ta", "Ta", "Y", "Y", "Y", "Y", "Ta", "Ta", "O", "O", "O", "O", "O", "O", "O", "O", "O", "O", "O", "O", "O", "O", "O", "O", "Ta", "Ta", "Y", "Y", "Y", "Y", "Ta", "Ta", "O", "O", "O", "O", "O", "O", "O", "O", "O", "O", "O", "O", "O", "O", "O", "O", "Ta", "Ta", "Y", "Y", "Y", "Y", "Ta", "Ta", "O", "O", "O", "O", "O", "O", "O", "O", "In", "In", "In", "In", "In", "In", "In", "In", "In", "In", "In", "In", "In", "In", "In", "In", "In", "In", "In", "In", "In", "In", "In", "In", "In", "In", "In", "In", "In", "In", "In", "In", "In", "In", "In", "In", "In", "In", "In", "In"], "positions_angstrom": [[5.484, 6.025, 5.5], [1.879, 12.694, 5.5], [2.38, 6.428, 5.918], [5.703, 13.097, 5.918], [4.481, 2.156, 5.817], [0.876, 8.826, 5.817], [0.356, 2.596, 6.27], [3.678, 9.265, 6.27], [4.143, 5.379, 6.612], [0.538, 12.049, 6.612], [2.456, 1.751, 6.638], [5.778, 8.42, 6.638], [0.614, 4.918, 6.705], [3.937, 11.588, 6.705], [5.84, 1.455, 6.784], [2.235, 8.125, 6.784], [2.725, 4.014, 6.606], [6.047, 10.684, 6.606], [5.454, 4.443, 7.593], [1.849, 11.113, 7.593], [0.782, 0.296, 7.666], [4.104, 6.965, 7.666], [4.092, 0.344, 7.735], [0.487, 7.014, 7.735], [5.765, 1.886, 8.756], [2.16, 8.555, 8.756], [2.425, 2.093, 8.892], [5.747, 8.762, 8.892], [0.94, 4.472, 8.924], [4.262, 11.142, 8.924], [3.652, 4.917, 9.601], [0.047, 11.587, 9.601], [4.082, 0.858, 9.661], [0.477, 7.528, 9.661], [5.743, 4.022, 9.783], [2.138, 10.692, 9.783], [0.618, 0.554, 9.878], [3.941, 7.224, 9.878], [2.279, 3.722, 10.0], [5.602, 10.396, 10.004], [6.049, 6.338, 10.167], [2.451, 12.995, 10.174], [5.428, 0.109, 10.755], [1.824, 6.797, 10.77], [3.947, 2.488, 10.774], [0.332, 9.156, 10.782], [0.608, 2.682, 10.924], [3.912, 9.362, 10.938], [2.275, 4.233, 11.955], [5.598, 10.88, 11.974], [5.613, 4.269, 12.011], [1.973, 10.931, 12.05], [0.887, 0.137, 12.094], [4.217, 6.796, 12.162], [3.629, 0.568, 13.034], [0.006, 7.238, 13.076], [0.53, 3.118, 12.876], [3.816, 9.812, 12.882], [2.102, 6.33, 12.961], [5.445, 13.019, 12.955], [3.91, 2.821, 13.021], [0.293, 9.465, 13.024], [5.56, 5.851, 13.053], [1.948, 12.58, 13.022], [6.014, 1.975, 13.386], [2.405, 8.65, 13.395], [1.88, 2.406, 13.863], [5.172, 9.139, 13.953], [0.407, 4.821, 13.766], [3.7, 11.51, 13.763], [4.289, 5.092, 14.221], [0.644, 11.998, 14.252], [7.224, 12.342, 16.6], [6.726, 6.667, 16.939], [8.394, 9.58, 16.901], [10.88, 11.955, 16.812], [5.631, 14.974, 16.699], [8.143, 3.983, 16.866], [9.92, 6.973, 16.924], [5.162, 9.21, 16.389], [9.382, 14.672, 16.858], [4.478, 4.372, 16.601], [7.851, 14.052, 19.626], [7.146, 8.728, 19.622], [9.251, 11.383, 19.568], [4.381, 14.071, 19.572], [6.614, 3.354, 19.583], [8.673, 6.069, 19.669], [10.698, 8.738, 19.606], [5.788, 11.408, 19.581], [10.113, 3.39, 19.625], [5.188, 6.035, 19.597], [6.57, 13.339, 22.375], [5.99, 8.003, 22.375], [8.012, 10.671, 22.375], [10.033, 13.339, 22.375], [5.411, 2.667, 22.375], [7.432, 5.335, 22.375], [9.454, 8.003, 22.375], [11.475, 10.671, 22.375], [8.874, 2.667, 22.375], [10.896, 5.335, 22.375], [8.383, 12.536, 25.074], [7.803, 7.2, 25.074], [9.825, 9.868, 25.074], [4.919, 12.536, 25.074], [6.941, 15.204, 25.074], [9.245, 4.532, 25.074], [11.267, 7.2, 25.074], [6.361, 9.868, 25.074], [10.404, 15.204, 25.074], [5.781, 4.532, 25.074]]}, "structure_relaxed_by_DFT": {"cell_angstrom": [[6.927, 0.0, 0.0], [-0.283, 13.339, 0.0], [0.0, 0.0, 30.575]], "elements": ["O", "O", "O", "O", "O", "O", "O", "O", "Ta", "Ta", "Y", "Y", "Y", "Y", "Ta", "Ta", "O", "O", "O", "O", "O", "O", "O", "O", "O", "O", "O", "O", "O", "O", "O", "O", "Ta", "Ta", "Y", "Y", "Y", "Y", "Ta", "Ta", "O", "O", "O", "O", "O", "O", "O", "O", "O", "O", "O", "O", "O", "O", "O", "O", "Ta", "Ta", "Y", "Y", "Y", "Y", "Ta", "Ta", "O", "O", "O", "O", "O", "O", "O", "O", "In", "In", "In", "In", "In", "In", "In", "In", "In", "In", "In", "In", "In", "In", "In", "In", "In", "In", "In", "In", "In", "In", "In", "In", "In", "In", "In", "In", "In", "In", "In", "In", "In", "In", "In", "In", "In", "In", "In", "In"], "positions_angstrom": [[5.484, 6.025, 5.5], [1.879, 12.694, 5.5], [2.38, 6.428, 5.918], [5.703, 13.097, 5.918], [4.481, 2.156, 5.817], [0.876, 8.826, 5.817], [0.356, 2.596, 6.27], [3.678, 9.265, 6.27], [4.143, 5.379, 6.612], [0.538, 12.049, 6.612], [2.456, 1.751, 6.638], [5.778, 8.42, 6.638], [0.614, 4.918, 6.705], [3.937, 11.588, 6.705], [5.84, 1.455, 6.784], [2.235, 8.125, 6.784], [2.725, 4.014, 6.606], [6.047, 10.684, 6.606], [5.454, 4.443, 7.593], [1.849, 11.113, 7.593], [0.782, 0.296, 7.666], [4.104, 6.965, 7.666], [4.092, 0.344, 7.735], [0.487, 7.014, 7.735], [5.765, 1.886, 8.756], [2.16, 8.555, 8.756], [2.425, 2.093, 8.892], [5.747, 8.762, 8.892], [0.94, 4.472, 8.924], [4.262, 11.142, 8.924], [3.652, 4.917, 9.601], [0.047, 11.587, 9.601], [4.082, 0.858, 9.661], [0.477, 7.528, 9.661], [5.743, 4.022, 9.783], [2.138, 10.692, 9.783], [0.618, 0.554, 9.878], [3.941, 7.224, 9.878], [2.276, 3.719, 10.003], [5.603, 10.388, 10.012], [6.035, 6.332, 10.076], [2.438, 12.996, 10.085], [5.434, 0.105, 10.723], [1.833, 6.782, 10.728], [3.959, 2.508, 10.746], [0.337, 9.17, 10.768], [0.584, 2.661, 10.872], [3.902, 9.341, 10.89], [2.213, 4.214, 11.908], [5.551, 10.89, 11.923], [5.689, 4.293, 12.035], [2.009, 10.973, 12.03], [0.912, 0.114, 12.098], [4.245, 6.779, 12.187], [3.62, 0.538, 12.96], [0.026, 7.215, 12.957], [0.488, 3.128, 12.816], [3.805, 9.799, 12.838], [2.14, 6.292, 12.991], [5.45, 12.983, 12.957], [3.918, 2.832, 12.99], [0.294, 9.5, 13.046], [5.57, 5.882, 13.181], [1.928, 12.562, 13.113], [6.01, 1.954, 13.33], [2.394, 8.648, 13.34], [1.851, 2.365, 13.806], [5.166, 9.138, 13.884], [0.415, 4.78, 13.803], [3.684, 11.481, 13.776], [4.041, 4.883, 14.045], [0.428, 11.776, 14.094], [6.778, 12.112, 16.405], [5.958, 6.727, 16.177], [8.087, 9.453, 16.82], [10.252, 12.178, 16.436], [5.227, 14.812, 16.399], [7.426, 4.098, 16.66], [9.359, 6.786, 16.51], [4.63, 9.413, 16.404], [8.631, 14.84, 16.086], [3.954, 4.138, 16.29], [7.461, 13.825, 19.228], [6.294, 8.236, 19.079], [9.047, 11.227, 19.402], [3.977, 13.782, 19.162], [6.161, 3.091, 19.342], [8.136, 5.806, 19.314], [10.012, 8.386, 19.244], [5.633, 11.163, 19.439], [9.665, 3.086, 19.323], [4.592, 5.655, 18.986], [6.364, 13.236, 22.105], [5.785, 7.9, 22.105], [7.806, 10.568, 22.105], [9.828, 13.236, 22.105], [5.205, 2.564, 22.105], [7.227, 5.232, 22.105], [9.248, 7.9, 22.105], [11.27, 10.568, 22.105], [8.669, 2.564, 22.105], [10.69, 5.232, 22.105], [8.177, 12.433, 24.804], [7.597, 7.097, 24.804], [9.619, 9.765, 24.804], [4.713, 12.433, 24.804], [6.735, 15.1, 24.804], [9.039, 4.429, 24.804], [11.061, 7.097, 24.804], [6.155, 9.765, 24.804], [10.198, 15.1, 24.804], [5.576, 4.429, 24.804]]}, "run_times": ["search of a film's placings with PET-MAD (112 atoms): 122 s on 16 vCPUs (AMD EPYC).", "r²SCAN+rVV10 relaxation of a slab, 5 runs (40 to 112 atoms): 34 to 876 s each on 16 vCPUs (AMD EPYC, Intel Xeon).", "r²SCAN+rVV10 levels of a slab (112 atoms): 100 s on 16 vCPUs (AMD EPYC)."]}